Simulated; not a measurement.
{"formula": "La6P2TeSe3", "space_group": "C2/m", "property": "orbital make-up of the electronic states", "method": {"name": "r²SCAN+rVV10, with Löwdin's projections of the states", "program": "our DFT code", "known_error": "In our tests on 61 crystals, our DFT code and VASP agreed within 0.05 eV on a centre and 1 point on a share nine times in ten, but another choice of orbitals often changes a share by 10 to 60% of itself, and typically moves a centre by 0.1 eV, or by 0.3 for an early metal's d and 0.7 for a metal's p."}, "notes": ["Our DFT code projects the states on free atoms' orbitals, made orthogonal by Löwdin's method, and our own script averages over energy, so counts and shares are approximate.", "A shell's centre is the mean energy of the middle 80% of its filled states, over all its element's atoms, and its marks are the means around their 10% and 90% points. Its count includes its share of the bonds, so a formally empty shell has one too.", "Energies are from the Fermi level, and states are counted down to −12 eV, or −17 for La 5d, P 3p, Te 5s, Te 5p and Se 4p. A shell may have gaps between its marks, so its centre is a mean and needn't be a level. Weight in a distant band can pull a mark far out, and the centre too.", "Densities of states are of both spins, and are converged to about 5%, except beside narrow peaks and in dips. Those at the Fermi level are averaged over about 0.1 eV, so beside a steep edge they take in its tail.", "The rest of the states lies in shells that aren't named, such as most elements' outer s, or in no orbital, as between the atoms. Most metals' empty p shells aren't projected on, so their neighbours' counts and shares take in part of that weight.", "The d shell of La is wide enough to take in part of the neighbours' states, so its weight in the filled states and at the Fermi level can be too high.", "The f shell of La is empty in the free atom, so its count is mixed in from other states, and its weight in the filled states and at the Fermi level depends much on the projection.", "These states are calculated without spin–orbit coupling, which would split Se 4p and Te 5p."], "values": {"filled_shells": {"La 5d": {"electrons_per_atom": 2.1, "centre_eV": null, "lower_mark_eV": null, "upper_mark_eV": -0.4}, "La 4f": {"electrons_per_atom": 0.2, "centre_eV": -2.42, "lower_mark_eV": -4.5, "upper_mark_eV": -0.2}, "P 3p": {"electrons_per_atom": 3.8, "centre_eV": -2.74, "lower_mark_eV": -3.5, "upper_mark_eV": -2.5}, "Te 5s": {"electrons_per_atom": 1.5, "centre_eV": -12.17, "lower_mark_eV": -12.2, "upper_mark_eV": -12.1}, "Te 5p": {"electrons_per_atom": 4.3, "centre_eV": -3.92, "lower_mark_eV": -5.0, "upper_mark_eV": -3.2}, "Se 4p": {"electrons_per_atom": 4.5, "centre_eV": -4.25, "lower_mark_eV": -5.0, "upper_mark_eV": -3.2}}, "states_at_the_fermi_level_per_eV_per_atom": 0.39, "mean_states_per_eV_per_atom_in_ranges_from_the_fermi_level": {"−1.5 to 0 eV": 0.22, "−0.3 to 0 eV": 0.35, "0 to 0.3 eV": 0.53, "0 to 1.5 eV": 0.97}, "shares_at_the_fermi_level_percent": {"La 5d": 73, "La 4f": 15, "Se 4p": 3, "P 3p": 2, "Te 5p": 1, "the rest": 5}, "states_at_the_fermi_level_per_eV_per_atom_of_its_element": {"La 5d": 0.57, "La 4f": 0.11, "P 3p": 0.057, "Te 5s": 0.002, "Te 5p": 0.048, "Se 4p": 0.054}}, "structure": {"cell": {"a": 18.883, "b": 4.324, "c": 8.714, "beta": 103.06}, "sites": [["La", "4i", 0.1712, 0, 0.5747], ["La", "4i", 0.1735, 0, 0.1036], ["La", "4i", 0.4927, 0, 0.7318], ["P", "4i", 0.3323, 0, 0.6653], ["Te", "2a", 0, 0, 0], ["Se", "2c", 0, 0, 0.5], ["Se", "4i", 0.3376, 0, 0.1656]], "relaxed_in": "r²SCAN+rVV10", "starting_structure": "a calculated one from the Alexandria database"}, "ground_state": {"method": "r²SCAN+rVV10", "program": "our DFT code", "energy_above_hull_meV_per_atom": 21, "magnetic_order": "none"}, "notes_on_the_results": {"notes": ["Part of La 5d lies far down, among the s bands, which pull its lower mark down to −8.7 eV, and can pull its centre too, which comes out at −3.18 eV, so neither is given as a value.", "Within 1.5 eV of the Fermi level the density of states, per eV and atom and averaged over about 0.1 eV, is highest (3.56) at the upper end of that range. Unaveraged, it is under 0.002, as in a gap or a very light band, from about −2.18 to −1.48 eV."]}, "run_times": {"this_property": ["Our DFT code, r²SCAN+rVV10 single point with density of states (12 atoms, 405 k-points, 2,048-point k-mesh for the density of states): 1.9 min on 16 vCPUs (AMD EPYC)."]}}